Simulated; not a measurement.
{"formula": "Cs3Cu5O4", "space_group": "P2_1/c", "property": "orbital make-up of the electronic states", "method": {"name": "r²SCAN, with Löwdin's projections of the states", "program": "our DFT code", "known_error": "In our tests on 61 crystals, our DFT code and VASP agreed within 0.05 eV on a centre and 1 point on a share nine times in ten, but another choice of orbitals often changes a share by 10 to 60% of itself, and typically moves a centre by 0.1 eV, or by 0.3 for an early metal's d and 0.7 for a metal's p."}, "notes": ["Our DFT code projects the states on free atoms' orbitals, made orthogonal by Löwdin's method, and our own script averages over energy, so counts and shares are approximate.", "A shell's centre is the mean energy of the middle 80% of its filled states, over all its element's atoms, and its marks are the means around their 10% and 90% points. Its count includes its share of the bonds, so a formally empty shell has one too.", "What a shell has below the lowest energy that is counted, as in the 2s bands of N, O and F, is left out, so its count can be short.", "Energies are from the valence-band top, and states are counted down to −12 eV, or −17 for Cs 5p. A shell may have gaps between its marks, so its centre is a mean and needn't be a level. Weight in a distant band can pull a mark far out, and the centre too.", "The shares of the highest filled and the lowest empty state are means over any states that are degenerate with them. Those within 0.3 eV can differ, since a flatter band nearby can outweigh that state.", "The empty d shell of Cs isn't projected on, so the other atoms' shares take in part of that weight.", "These states are calculated without spin–orbit coupling, which would split Cs 5p.", "The remaining notes are on the crystal's structure and ground state.", "r²SCAN puts Cu's and Ag's filled d levels too high, so such a compound's gap is typically 0.8 to 1.5 eV too narrow, and can close."], "caution": "Some of these results are doubtful; see the notes after them.", "values": {"filled_shells": {"Cs 5p": {"electrons_per_atom": 5.9, "centre_eV": -8.78, "lower_mark_eV": -9.2, "upper_mark_eV": -8.2}, "Cu 3d": {"electrons_per_atom": 9.6, "centre_eV": -1.86, "lower_mark_eV": -3.9, "upper_mark_eV": -0.7}, "O 2p": {"electrons_per_atom": 5.2, "centre_eV": -3.92, "lower_mark_eV": -5.8, "upper_mark_eV": -0.7}}, "shares_within_0.3_eV_of_the_valence_band_top_percent": {"Cu 3d": 59, "O 2p": 29, "the rest": 12}, "shares_within_0.3_eV_of_the_conduction_band_bottom_percent": {"Cu 3d": 15, "O 2p": 9, "the rest": 76}, "shares_of_the_highest_filled_state_percent": {"Cu 3d": 56, "O 2p": 33, "the rest": 11}, "shares_of_the_lowest_empty_state_percent": {"Cu 3d": 29, "O 2p": 10, "the rest": 61}}, "structure": {"cell": {"a": 10.338, "b": 7.524, "c": 14.801, "beta": 106.24}, "sites": [["Cs", "4e", 0.1037, 0.1704, 0.0932], ["Cs", "4e", 0.2764, 0.7011, 0.0817], ["Cs", "4e", 0.3209, 0.0899, 0.8917], ["Cu", "4e", 0.0665, 0.074, 0.3711], ["Cu", "4e", 0.0643, 0.68, 0.74], ["Cu", "4e", 0.2941, 0.5662, 0.8562], ["Cu", "4e", 0.4295, 0.0445, 0.2329], ["Cu", "4e", 0.4716, 0.2057, 0.6276], ["O", "4e", 0.0044, 0.2072, 0.8852], ["O", "4e", 0.1339, 0.6518, 0.8676], ["O", "4e", 0.3995, 0.0742, 0.1074], ["O", "4e", 0.4597, 0.021, 0.3596]], "relaxed_in": "r²SCAN", "starting_structure": "a measured one from the Crystallography Open Database"}, "ground_state": {"method": "r²SCAN", "program": "our DFT code", "energy_above_hull_meV_per_atom": 0, "magnetic_order": "none"}, "notes_on_the_results": {"notes": ["The highest energy at which Cs 5p holds most of the states is −8.44 eV, and the next band begins 2.45 eV above that.", "The rest of the states lies in shells that aren't named, such as most elements' outer s, or in no orbital, as between the atoms. At the conduction-band bottom it is so large that the named shells are a poor description. Most metals' empty p shells aren't projected on, so their neighbours' counts and shares take in part of that weight."]}, "run_times": {"this_property": ["Our DFT code, r²SCAN single point with density of states (48 atoms, 36 k-points, 192-point k-mesh for the density of states): 11 min on 16 vCPUs (Intel Xeon)."]}}